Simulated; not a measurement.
{"formula": "RhSbSe", "space_group": "P2_13", "property": "point defect", "of": {"defect": "Br on Se's site"}, "method": {"name": "DD-RSH-CAM supercell at one k-point, with the atoms held where r²SCAN left them after a search in PBEsol, and corrected for its size", "program": "VASP 6.6.1, with our DFT code for the band gap and the permittivities, and pydefect 0.10.1 for the correction", "known_error": "Seventeen donors' levels were 0.19 eV from measured ones on average, but the six deeper than 0.1 eV were 0.4 off and the worst 1.7."}, "notes": ["Charges from +1 to −1 were calculated, in a supercell of 48 atoms whose images lie 10.8 Å apart. There, at one mean-value k-point, away from Γ, VASP relaxed ten defect structures with PBEsol, and then, with r²SCAN, the best at each charge that the defect held. A relaxation stops, often at its first step in the second functional, once it is predicted to gain under 4 meV more in the first or 8 meV in the second, and that gain is counted. One that runs out of steps may have up to 50 meV left. The size correction (after Kumagai and Oba) uses a static permittivity of 25.", "Only the nearest neighbours are listed, so longer bonds may be left out.", "A shallow level's depth isn't the hybrid's own, since the model takes its mass and permittivity from the study in r²SCAN."], "caution": "Some of these results are doubtful; see the notes after them.", "values": {"host_band_gap_eV": 1.01, "stable_charges": [1, 0], "further_charges_may_be_stable": true, "transition_levels": [{"charges": "+1/0", "above_valence_band_eV": 0.96, "below_conduction_band_eV": 0.05, "kind": "shallow donor"}]}, "structure": {"cell": {"a": 6.224}, "sites": [["Rh", "4a", 0.2539, 0.2539, 0.2539], ["Sb", "4a", 0.6271, 0.6271, 0.6271], ["Se", "4a", 0.8713, 0.8713, 0.8713]], "relaxed_in": "r²SCAN", "starting_structure": "a calculated one from the Materials Project"}, "ground_state": {"method": "r²SCAN", "program": "our DFT code", "energy_above_hull_meV_per_atom": 0, "magnetic_order": "none"}, "notes_on_the_results": {"notes": ["VASP then ran DD-RSH-CAM on two of the defect's structures and on the perfect cell, with the atoms held. Those are the states that were stable in r²SCAN or might become so, and the hybrid hasn't tested any other charge. The valence-band top is the perfect cell's highest level, moved by r²SCAN's step from its k-point to the true top, and the gap of 1.0 eV is DD-RSH-CAM's by our DFT code. These values leave out spin–orbit coupling, which narrows the ground state's gap by 0.05 eV. DD-RSH-CAM's share of exact exchange falls from 100% at short range to 5% at long range, which is the inverse of the crystal's electronic permittivity, and is half way between at 0.4 Å. Where a band edge is made of d levels whose shell isn't full, DD-RSH-CAM's gap can be far too wide: by 1 to 3 eV in the monoxides from MnO to NiO (Liu et al., 2020, J. Phys.: Condens. Matter 32, 015502). In our tests it is 0.7 eV too wide in TiO₂, whose shell is empty, and in LiCoO₂, whose cobalt has no moment, it is 6.5 eV where HSE06 gives 4.2.", "As the Fermi level rises through the gap, the defect's charge goes from +1 to 0. (+1/0) is shallow: no deeper state of its electron was found, and a hydrogen-like model with a calculated band mass of 2.3 free-electron masses binds it by roughly 0.051 eV. No negative state was found to be stable in the gap.", "Counting from the valence-band top, the study from r²SCAN's energies, in HSE06's gap of 1.2 eV, has (+1/0) shallow, about 0.051 eV from the conduction-band bottom by a hydrogen-like model.", "At a charge of +1, it has 3 Rh at 2.62 Å and 1 Sb at 2.77 Å, where Se had 3 Rh at 2.57 Å and 1 Sb at 2.63 Å.", "In DD-RSH-CAM some of the charge is in a band at a charge of 0, so that state is left out.", "This method can miss carriers that trap themselves on low-spin Co in its oxides, so it may miss one on Rh here, and a shallow level may in truth be deep. At a charge of −1 the extra electrons spread widely from each of the search's usual starting structures that settled in PBEsol, whose conduction band lies too low. So four distorted starting structures were relaxed again at a k-point where that band lies 0.12 eV higher. None gave a settled structure with those electrons localised in the gap. A DX centre isn't ruled out.", "These further numbers aren't settled. A state at a charge of 0 isn't counted, since some of the charge is in a band. If it is counted, then by DD-RSH-CAM's own states, at +1 and 0, (+1/0) lies 0.11 eV below the conduction-band bottom. The energy of so spread an electron depends on the cell. At its one k-point, the perfect crystal's lowest empty level lies 0.15 eV above the conduction-band bottom, and the electron gains up to 0.10 eV by exchange with itself.", "The remaining notes are on the crystal's structure and ground state.", "Without spin–orbit coupling, a narrow gap in r²SCAN of a compound of Sb, Te, Hg or Tl can be too wide as well as too narrow."]}, "run_times": {"this_property": ["Our DFT code, r²SCAN DFPT permittivity and Born charges with their ground state (12 atoms, 5×5×5 k-mesh, further k-points of its own for the field's response): 32 s on 16 vCPUs (AMD EPYC).", "Our DFT code, RPA@r²SCAN dielectric matrix at one q-point with its ground state (12 atoms, 4 k-points, 1,006 empty bands, 150 eV screening cutoff): 22 s on 16 vCPUs (AMD EPYC).", "Our DFT code, DD-RSH-CAM single point, 2 runs (12 atoms, 54 k-points): 61 to 65 s each on 16 vCPUs (AMD EPYC).", "Our DFT code, DD-RSH-CAM's screened stand-in single point with band energies (12 atoms, 54 k-points, bands at 5 k-points): 2.5 min on 16 vCPUs (AMD EPYC).", "Our DFT code, HSE06 single point with band energies (12 atoms, 54 k-points, bands at 5 k-points): 1.7 min on 16 vCPUs (AMD EPYC).", "Our DFT code, HSE06 single point (12 atoms, 54 k-points): 33 s on 16 vCPUs (AMD EPYC).", "Our DFT code, r²SCAN single point with band energies (12 atoms, 5×5×5 k-mesh, bands at 4 k-points): 10 s on 4 vCPUs (AMD EPYC).", "Our DFT code, r²SCAN DFPT Γ-point phonons, permittivity and Born charges with their ground state (12 atoms, 5×5×5 k-mesh, further k-points of its own for the field's response): 73 s on 16 vCPUs (AMD EPYC).", "pydefect, finite-size charge corrections, 10 runs: 2 to 3 s each on 4 vCPUs, summing to 21 s.", "Its runs, timed or not, include those on the perfect crystal, and the semilocal search for the defect's structures."]}}